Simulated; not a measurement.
{"material": "amorphous SiO₂/largely crystalline HfO₂ with an oxide layer of Sm, at 10.9×10¹⁴ cations/cm²", "family": "thinner and thicker dipole layers between amorphous silica and largely crystalline hafnia", "design": {"dopant": "Sm", "codopant": null, "share": 50, "cations": 12}, "added_cations_1e14_per_cm2": {"Sm": 10.88}, "method": "Learned potentials made this structure. NEP89 quenched the two films, and PET-MAD relaxed them, and then, with every mass set to 25 u, melted the middle of the stack at 5000 K, held it at 3200 K for 4.5 ps, cooled it to 1400 K in 9 ps and then to 100 K, and relaxed it. r²SCAN in our DFT code at 500 eV (PAW, Γ point, dipole correction) then relaxed it for up to 12 steps, towards 0.12 eV/Å. Atoms tagged 0 stayed where the potentials put them, and those tagged 2 moved as one body. The undoped stacks' and crystalline oxides' values were calculated beforehand in our DFT code, with the same PAW files. A threshold shift is the vacuum step of a blank, which is the same stack with a layer of HfO₂, less this stack's. The learned potential is poor for open 4f shells, so it melted Y in place of Sm, and only the DFT relaxation tells the two apart. There Sm is trivalent, with its 4f electrons held in the core, so their levels are left out of the gap. The blank's layer has as many cations as this one. What HSE06 adds to the blank is taken from a blank with eight. No cell was tested for whether bonds still join the silica to the hafnia.", "check_against_measurements": "At this dose the method failed its check. With La, Al and Y, mean shifts from the blank were 0.37 V off, where predicting no shift gives 0.29, though the three came out in the measured order. From the stack with no layer, which wasn't the check's zero, they were 0.20 V off. The measured values were interpolated or scaled from other doses, and the other elements and quantities are unchecked at this one. No measured shift was compared for Sm.", "limits": "There is no silicon channel, gate metal or fixed charge, and the layer was put at the interface by hand. The potentials have no explicit long-range electrostatics. PET-MAD's energies favour large dipoles more than r²SCAN's do, so it probably exaggerates differences between layers. The slab's free faces can set its gap. The melt's height is fixed by an assumed volume for each oxide, which the added thickness mostly repeats.", "note": "This is one small glass. Its step scatters from glass to glass by 0.6 to 1.2 V, depending on the layer, so only the mean of many is a prediction. A state's shares are as our DFT code divides it among the atoms, and another division would give other shares.", "caution": "Some of these results are doubtful; see the notes after them.", "zero_of_the_shifts": "The blank only adds HfO₂ to HfO₂, which should shift nothing, yet its vacuum step lies 0.41 ± 0.05 V from that of the stack with no layer, for an unknown cause. So the zero of these shifts is unsure by about that much, and those from the blank were mostly more negative than the measured ones.", "threshold_shift_of_all_cells_V": {"mean": -0.687, "standard_error": 0.083, "cells": 125, "mean_from_the_stack_with_no_layer": -0.275}, "r2SCAN": {"vacuum_step_hafnia_less_silica_eV": 0.15, "slab_gap_eV": 3.994, "highest_filled_state_shares": {"O": 0.96, "Si": 0.0, "Hf": 0.04, "Sm": 0.0}, "lowest_empty_state_shares": {"O": 0.63, "Si": 0.1, "Hf": 0.01, "Sm": 0.26}, "threshold_shift_V": -2.237, "largest_force_left_eV_per_angstrom": 0.107, "dopants": {"Sm": {"effective_coordination_number": 5.31, "oxygen_bond_angstrom": 2.325, "share_of_its_oxygens_on_Si": 0.28, "share_of_its_oxygens_on_Hf": 0.59}}, "Si_O_Si_bridges": 44, "oxygens_on_one_Si": 8, "O_O_bonds": 0}, "structure_from_the_learned_potentials": {"cell_angstrom": [10.5, 10.5, 31.0], "elements": "O O Si O Si O O O O O Si Si O O O O O O O Si O O Si O O O O O Si O O O O Si O Si O Si O O Si O O O Si O O O Si O Si Si Si Si Si O O O O O O O O O Si Si Si Si O Si O Si O O O Hf O O O O O O O Hf Hf O O O O O Hf Hf O O O O O O Hf Hf O O Hf O Hf O O Hf Hf O Hf Hf O O Hf O Hf O O Hf O O O O O O Hf O Hf O O Hf O O O Hf O Hf Hf O O Hf Hf O O O O O O O O O Sm O O O O O O Sm O Sm Sm Sm O Sm Sm O Sm Sm Sm Sm O Sm", "tags": "111011001000011111000100110010101011101010011011010000000011000001111111212212121112222111212211112111111221122112221222212122221122111211222112111111111111111111111111111111", "positions_angstrom": [[2.051, 3.651, 12.249], [10.234, 4.692, 9.673], [2.337, 0.432, 9.602], [2.556, 7.418, 8.836], [2.548, 2.122, 11.979], [7.59, 3.598, 17.442], [2.048, 0.667, 8.009], [3.734, 3.728, 6.076], [1.578, 9.55, 9.978], [0.396, 8.59, 7.792], [4.088, 7.032, 8.486], [5.14, 9.681, 6.957], [4.251, 5.845, 7.399], [2.508, 1.244, 13.287], [5.342, 0.066, 12.261], [9.839, 3.37, 13.148], [0.122, 7.34, 10.001], [0.776, 5.761, 11.884], [7.866, 5.01, 7.687], [4.957, 4.532, 6.76], [5.914, 10.472, 8.159], [8.256, 0.018, 9.364], [1.022, 4.642, 8.65], [4.654, 8.32, 7.696], [6.313, 1.553, 10.338], [6.491, 9.012, 10.44], [7.579, 8.41, 7.988], [7.849, 2.363, 8.426], [8.569, 2.556, 12.597], [9.134, 9.117, 5.915], [7.932, 1.703, 13.78], [1.551, 3.405, 7.738], [7.083, 4.354, 10.02], [1.189, 8.236, 9.14], [6.968, 8.592, 13.2], [10.124, 5.975, 10.699], [4.664, 8.09, 12.009], [7.139, 3.821, 8.506], [3.459, 5.793, 11.935], [9.204, 5.132, 5.544], [2.166, 5.007, 11.394], [6.347, 9.361, 5.882], [3.873, 10.435, 6.284], [2.219, 4.882, 9.77], [5.998, 9.056, 12.034], [7.524, 7.031, 5.8], [6.09, 5.9, 11.962], [1.798, 1.595, 10.611], [2.306, 0.413, 6.426], [3.929, 0.31, 9.957], [7.704, 5.474, 6.138], [7.001, 9.549, 8.982], [0.225, 5.644, 5.931], [2.143, 3.384, 6.196], [7.676, 8.526, 6.362], [5.615, 3.677, 7.977], [6.231, 4.824, 5.732], [2.024, 1.841, 5.692], [4.866, 6.601, 9.806], [8.774, 1.985, 11.069], [0.423, 7.21, 5.475], [0.58, 5.734, 7.525], [1.295, 9.807, 5.76], [1.266, 4.502, 5.367], [0.193, 8.676, 6.2], [4.757, 6.614, 11.412], [7.334, 5.015, 11.452], [7.857, 1.504, 9.831], [8.673, 5.97, 11.387], [4.055, 8.408, 16.132], [4.156, 2.32, 11.608], [4.955, 1.051, 11.0], [9.175, 6.863, 23.798], [0.427, 2.985, 21.626], [7.426, 9.615, 25.572], [5.678, 8.326, 25.192], [3.799, 0.202, 21.94], [2.18, 4.343, 23.609], [1.931, 7.96, 19.707], [3.929, 1.933, 25.631], [9.04, 2.716, 19.873], [4.3, 0.856, 18.273], [5.894, 8.225, 19.607], [9.182, 3.084, 25.196], [0.427, 0.499, 24.098], [5.683, 4.334, 23.612], [0.431, 1.933, 25.625], [7.198, 8.679, 17.045], [0.39, 8.135, 21.682], [7.459, 5.443, 21.956], [9.176, 8.327, 25.191], [9.24, 9.3, 21.514], [3.923, 9.617, 25.566], [7.427, 7.175, 25.619], [3.979, 2.932, 21.754], [9.86, 3.95, 16.045], [2.32, 2.672, 19.906], [7.484, 8.211, 21.716], [7.427, 5.744, 24.092], [9.46, 3.982, 18.063], [9.157, 5.251, 19.821], [3.928, 5.452, 21.932], [7.426, 1.438, 20.319], [0.465, 0.227, 21.899], [2.101, 9.272, 21.385], [3.924, 7.177, 25.618], [3.927, 4.372, 25.564], [2.272, 4.121, 21.484], [0.463, 1.634, 20.171], [0.423, 9.618, 25.563], [3.926, 5.746, 24.092], [5.698, 9.192, 21.566], [3.922, 8.217, 21.463], [7.431, 1.931, 25.633], [3.928, 0.499, 24.104], [0.429, 4.374, 25.56], [5.712, 9.729, 18.174], [5.681, 9.585, 23.614], [2.178, 6.865, 23.794], [5.682, 3.081, 25.199], [2.18, 1.613, 23.81], [0.325, 5.709, 17.976], [5.677, 6.859, 23.802], [2.134, 5.366, 19.92], [2.175, 9.589, 23.608], [9.18, 4.338, 23.609], [2.18, 3.085, 25.194], [5.68, 1.61, 23.817], [3.913, 1.429, 20.339], [4.09, 4.357, 17.332], [9.178, 1.613, 23.812], [7.429, 0.496, 24.105], [0.368, 5.494, 21.876], [9.263, 0.204, 19.97], [5.679, 5.394, 19.885], [2.176, 8.329, 25.188], [9.266, 8.017, 19.641], [5.65, 4.153, 21.476], [0.426, 5.748, 24.087], [7.432, 4.371, 25.567], [9.171, 9.588, 23.612], [9.108, 4.076, 21.528], [0.457, 6.612, 20.1], [0.428, 7.178, 25.614], [9.675, 6.812, 15.043], [2.114, 5.124, 15.401], [0.358, 2.486, 18.211], [7.384, 2.936, 21.739], [2.067, 0.166, 19.79], [7.517, 0.237, 21.958], [2.612, 1.697, 16.265], [4.919, 7.255, 15.447], [7.337, 7.45, 15.036], [5.686, 0.116, 20.184], [2.486, 8.518, 15.794], [5.673, 2.628, 19.905], [0.324, 9.327, 17.209], [6.742, 5.382, 15.024], [5.429, 2.827, 15.398], [5.568, 2.783, 17.701], [4.701, 9.923, 15.971], [2.005, 3.656, 17.154], [8.927, 9.599, 18.077], [7.706, 3.439, 15.162], [7.2, 0.703, 18.23], [4.546, 5.068, 15.343], [0.738, 7.279, 16.446], [4.058, 8.371, 17.796], [3.904, 6.777, 19.791], [7.438, 6.699, 20.125], [0.221, 4.925, 14.251], [4.112, 1.182, 14.726], [7.454, 3.824, 12.518], [2.321, 10.356, 17.461]]}, "structure_after_r2SCAN": {"cell_angstrom": [10.5, 10.5, 31.0], "elements": "O O Si O Si O O O O O Si Si O O O O O O O Si O O Si O O O O O Si O O O O Si O Si O Si O O Si O O O Si O O O Si O Si Si Si Si Si O O O O O O O O O Si Si Si Si O Si O Si O O O Hf O O O O O O O Hf Hf O O O O O Hf Hf O O O O O O Hf Hf O O Hf O Hf O O Hf Hf O Hf Hf O O Hf O Hf O O Hf O O O O O O Hf O Hf O O Hf O O O Hf O Hf Hf O O Hf Hf O O O O O O O O O Sm O O O O O O Sm O Sm Sm Sm O Sm Sm O Sm Sm Sm Sm O Sm", "tags": "111011001000011111000100110010101011101010011011010000000011000001111111212212121112222111212211112111111221122112221222212122221122111211222112111111111111111111111111111111", "positions_angstrom": [[2.094, 3.647, 12.24], [10.231, 4.682, 9.66], [2.334, 0.432, 9.601], [2.556, 7.418, 8.836], [2.573, 2.102, 11.97], [7.794, 3.296, 17.413], [2.048, 0.667, 8.009], [3.734, 3.728, 6.076], [1.574, 9.552, 9.976], [0.396, 8.59, 7.792], [4.088, 7.032, 8.486], [5.14, 9.681, 6.957], [4.251, 5.845, 7.399], [2.577, 1.212, 13.255], [5.329, 0.037, 12.214], [9.884, 3.046, 13.161], [0.125, 7.335, 9.99], [0.785, 5.723, 11.841], [7.866, 5.01, 7.687], [4.957, 4.532, 6.76], [5.914, 10.472, 8.159], [8.274, -0.009, 9.331], [1.022, 4.642, 8.65], [4.654, 8.32, 7.696], [6.344, 1.519, 10.33], [6.451, 8.993, 10.384], [7.579, 8.41, 7.988], [7.849, 2.363, 8.426], [8.591, 2.401, 12.494], [9.134, 9.117, 5.915], [7.785, 1.498, 13.519], [1.551, 3.405, 7.738], [7.073, 4.358, 10.01], [1.189, 8.236, 9.14], [7.13, 8.625, 13.018], [10.128, 5.971, 10.683], [4.719, 8.061, 12.013], [7.139, 3.821, 8.506], [3.465, 5.798, 11.918], [9.204, 5.132, 5.544], [2.186, 5.0, 11.37], [6.347, 9.361, 5.882], [3.873, 10.435, 6.284], [2.233, 4.872, 9.75], [6.034, 9.048, 11.985], [7.524, 7.031, 5.8], [6.091, 5.816, 11.98], [1.814, 1.611, 10.591], [2.306, 0.413, 6.426], [3.93, 0.304, 9.927], [7.704, 5.474, 6.138], [7.001, 9.549, 8.982], [0.225, 5.644, 5.931], [2.143, 3.384, 6.196], [7.676, 8.526, 6.362], [5.615, 3.677, 7.977], [6.231, 4.824, 5.732], [2.024, 1.841, 5.692], [4.872, 6.59, 9.804], [8.858, 1.969, 10.945], [0.423, 7.21, 5.475], [0.58, 5.734, 7.525], [1.295, 9.807, 5.76], [1.266, 4.502, 5.367], [0.193, 8.676, 6.2], [4.789, 6.588, 11.415], [7.368, 4.979, 11.447], [7.876, 1.475, 9.788], [8.672, 5.98, 11.359], [4.262, 8.367, 15.806], [4.184, 2.317, 11.57], [4.965, 1.035, 10.963], [9.394, 6.304, 23.58], [0.67, 2.464, 21.432], [7.644, 9.057, 25.353], [5.897, 7.768, 24.974], [4.029, -0.374, 21.749], [2.399, 3.784, 23.39], [2.1, 7.466, 19.394], [4.148, 1.374, 25.412], [9.273, 2.194, 19.69], [4.505, 0.569, 18.122], [6.061, 7.75, 19.314], [9.401, 2.525, 24.978], [0.646, -0.06, 23.879], [5.902, 3.776, 23.393], [0.65, 1.374, 25.407], [7.324, 8.322, 16.849], [0.623, 7.607, 21.467], [7.65, 4.908, 21.708], [9.395, 7.769, 24.972], [9.444, 8.748, 21.314], [4.142, 9.058, 25.348], [7.646, 6.616, 25.4], [4.162, 2.391, 21.607], [10.077, 3.571, 15.977], [2.582, 2.221, 19.661], [7.676, 7.669, 21.45], [7.646, 5.185, 23.874], [9.678, 3.464, 17.954], [9.445, 4.721, 19.646], [4.16, 4.911, 21.683], [7.635, 0.917, 20.161], [0.688, -0.308, 21.701], [2.329, 8.733, 21.162], [4.143, 6.618, 25.4], [4.146, 3.814, 25.346], [2.507, 3.636, 21.264], [0.682, 1.095, 20.028], [0.642, 9.06, 25.344], [4.145, 5.187, 23.874], [5.87, 8.644, 21.334], [4.11, 7.668, 21.166], [7.65, 1.372, 25.415], [4.147, -0.06, 23.886], [0.648, 3.815, 25.341], [5.87, 9.417, 17.959], [5.9, 9.027, 23.395], [2.397, 6.307, 23.576], [5.901, 2.522, 24.98], [2.399, 1.054, 23.592], [0.51, 5.33, 17.8], [5.896, 6.301, 23.583], [2.323, 4.809, 19.597], [2.394, 9.03, 23.39], [9.398, 3.779, 23.39], [2.399, 2.526, 24.976], [5.899, 1.051, 23.598], [4.123, 0.914, 20.188], [4.279, 4.64, 17.294], [9.397, 1.055, 23.594], [7.648, -0.063, 23.887], [0.644, 4.967, 21.662], [9.48, -0.288, 19.845], [5.885, 4.682, 19.539], [2.395, 7.77, 24.969], [9.521, 7.515, 19.421], [5.861, 3.608, 21.301], [0.645, 5.189, 23.868], [7.651, 3.813, 25.348], [9.39, 9.03, 23.393], [9.334, 3.545, 21.341], [0.67, 6.119, 19.889], [0.647, 6.619, 25.396], [9.952, 6.625, 14.958], [2.289, 5.154, 15.365], [0.621, 1.908, 18.011], [7.64, 2.401, 21.584], [2.303, -0.295, 19.639], [7.708, -0.327, 21.754], [3.021, 1.86, 16.146], [5.055, 7.232, 14.994], [7.603, 7.343, 14.83], [5.864, -0.393, 19.988], [2.727, 8.673, 15.445], [5.894, 2.081, 19.846], [0.538, 9.187, 16.948], [6.978, 5.26, 14.963], [5.611, 2.834, 15.36], [5.63, 2.856, 17.758], [5.071, 9.809, 15.81], [2.199, 3.687, 17.322], [9.12, 9.203, 17.867], [7.876, 3.249, 15.084], [7.427, 0.288, 18.11], [4.68, 5.014, 15.129], [1.136, 7.129, 16.322], [4.242, 8.054, 17.434], [4.134, 6.306, 19.267], [7.637, 6.166, 19.794], [0.42, 4.684, 14.21], [4.436, 1.112, 14.558], [7.585, 3.773, 12.462], [2.381, 10.489, 17.206]]}, "notes_on_the_results": {"known_limit": "Where our DFT code holds a lanthanide's 4f shell in the core, it uses pslibrary's PAW files with an added f projector. That projector was set by agreement with VASP, so a repeat in VASP isn't wholly independent. "}, "run_times": ["melt and quench of 2 cells with the learned potential PET-MAD, 64 runs (174 atoms): 2,109 to 6,602 s each on 4 vCPUs (AMD EPYC, Intel Xeon).", "r²SCAN relaxation in our DFT code, 126 runs (174 atoms): 210 to 1,578 s each on 16 vCPUs (AMD EPYC, Intel Xeon).", "HSE06 single point in our DFT code, 4 runs (174 atoms): 785 to 1,140 s each on 16 vCPUs (AMD EPYC, Intel Xeon)."]}